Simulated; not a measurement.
{"formula": "La2YAu", "space_group": "P4mm", "property": "relaxed structure and formation energy", "method": {"name": "r²SCAN", "program": "our DFT code", "known_error": "On alloys and other crystals with few anions or none in our tests, it missed measured formation enthalpies by 0.05 eV per atom and volumes by 1.5% on average. Its competing phases and elements may have used any of our builds. Put on one zero, their energies agreed within 0.13 meV per atom in nine of ten, but about one magnetic run in fifty ended in another state."}, "notes": ["A learned potential took the relaxation's first steps, and DFT finished it. No distortion of lower symmetry was looked for, except any that an order of spins or orbitals brings, so the crystal may be unstable against one.", "The values with spin–orbit coupling rest on a further run, with no atom moved and the spins started along c. All the others leave it out. In our tests on six compounds, our DFT code and VASP differed by 0.01 eV per atom on average in the coupling's effect on the formation energy.", "The hull is built from a list of measured and predicted phases of these elements, in the same method. Most of those were relaxed by a learned potential and then loosely by DFT, which in a few left the potential's cell as it was.", "In our tests the cohesive energies of 22 transition metals missed by 0.4 eV per atom on average, and a compound carries its elements' errors in proportion.", "The states at the Fermi level are averaged over about 0.1 eV.", "A label such as La1 counts that element's sites, in the structure's order.", "The formation energy is relative to double hcp La, hcp Y (ferromagnetic in r²SCAN, unlike the real metal; the moments lower that metal by about 40 meV per Y atom) and fcc Au.", "Our list of phases has no other structure of this formula, so none was compared.", "r²SCAN can give a metal moments that are too large, or that the real one lacks, and can choose the wrong order."], "structure": {"cell": {"a": 3.707, "c": 8.953}, "sites": [["La", "1a", 0, 0, 0], ["La", "1b", 0.5, 0.5, 0.3056], ["Y", "1a", 0, 0, 0.5973], ["Au", "1b", 0.5, 0.5, 0.7703]], "relaxed_in": "r²SCAN", "before_relaxation": {"source": "a calculated one from the Alexandria database", "space_group": "P4mm", "cell": {"a": 3.718, "c": 8.817}, "sites": [["La", "1a", 0, 0, 0], ["La", "1b", 0.5, 0.5, 0.2992], ["Y", "1a", 0, 0, 0.5948], ["Au", "1b", 0.5, 0.5, 0.7723]]}}, "values": {"formation_energy_eV_per_atom": -0.447, "energy_above_hull_meV_per_atom": 56, "cohesive_energy_eV_per_atom": 4.3, "band_gap_eV": 0.0, "states_at_fermi_level_per_eV_per_atom": 0.86, "unenhanced_sommerfeld_coefficient_mJ_per_K2_per_mol_of_atoms": 2.04, "density_g_per_cm3": 7.61, "volume_Å3_per_atom": 30.76, "magnetic_order": "antiferromagnetic", "kind_of_order_is_decided_in_this_method": true, "net_moment_μB_per_formula_unit": 0.0, "formation_energy_with_spin_orbit_eV_per_atom": -0.458, "band_gap_with_spin_orbit_eV": 0.0, "states_at_fermi_level_with_spin_orbit_per_eV_per_atom": 0.85, "dimensions_of_bonding": 3, "is_polar": true, "nearest_neighbours_Å": {"Y–Au": 3.04, "La–Au": 3.33, "La–Y": 3.61}, "neighbours": {"La1": "4 Au at 3.33 Å, 1 Y at 3.61 Å and 8 La (4 at 3.71 and 4 at 3.79 Å)", "La2": "4 Y at 3.70 Å and 8 La (4 at 3.71 and 4 at 3.79 Å)", "Y": "4 Au at 3.04 Å, 5 La (1 at 3.61 and 4 at 3.70 Å) and 4 Y at 3.71 Å", "Au": "4 Y at 3.04 Å and 4 La at 3.33 Å"}, "shortest_distances_of_other_pairs_Å": {"Au–Au": 3.71}, "lowest_mixture_of_other_formulas": [{"formula": "La2Au", "space_group": "Pnma", "share_of_atoms": 0.375, "formation_energy_eV_per_atom": -0.632, "structure_is_from": "the Materials Project"}, {"formula": "Y2Au", "space_group": "Pnma", "share_of_atoms": 0.375, "formation_energy_eV_per_atom": -0.709, "structure_is_from": "the Materials Project"}, {"formula": "La", "share_of_atoms": 0.25}], "energy_above_that_mixture_meV_per_atom": 56}, "run_times": {"relaxation_and_ground_state": ["The learned potential PET-MAD, first guess at the structure, which DFT may not use (4 atoms): 17 s on 4 vCPUs (AMD EPYC).", "Our DFT code, r²SCAN single point, 10 runs: from 10 s (4 atoms, 100 k-points, spin-polarised) to 2.1 min (8 atoms, 128 k-points, spin-polarised, light settings) on 4 vCPUs (Intel Xeon), summing to 11 min.", "Our DFT code, r²SCAN single point (8 atoms, 900 k-points, spin-polarised): 32 s on 16 vCPUs (AMD EPYC).", "Our DFT code, r²SCAN relaxation (4 atoms, 300 k-points, spin-polarised, 5 steps): 34 s on 4 vCPUs (Intel Xeon).", "Our DFT code, r²SCAN relaxation, 3 runs (spin-polarised): from 21 s (8 atoms, 196 k-points, 5 steps) to 34 s (4 atoms, 1,620 k-points, 4 steps) on 16 vCPUs (AMD EPYC), summing to 81 s.", "Our DFT code, r²SCAN single point, 4 runs (8 atoms, 128 k-points, spin-polarised, light settings): 70 to 84 s each on 4 vCPUs (Intel Xeon), summing to 5.2 min.", "Our DFT code, r²SCAN single point with band energies (8 atoms, 900 k-points, bands at 124 k-points, spin-polarised): 51 s on 16 vCPUs (AMD EPYC).", "Our DFT code, r²SCAN single point with density of states (8 atoms, 98 k-points, 784-point k-mesh for the density of states, spin-polarised): 27 s on 16 vCPUs (AMD EPYC).", "Our DFT code, r²SCAN+SOC single point with density of states (8 atoms, 98 k-points, 784-point k-mesh for the density of states): 67 s on 16 vCPUs (AMD EPYC).", "Together these used 2.3 vCPU-hours."]}}